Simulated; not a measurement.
{"formula": "La6PtAg", "space_group": "I4/mmm", "property": "electric field gradients and quadrupole couplings", "method": {"name": "r²SCAN", "program": "dft", "known_error": "These runs use the DFT code's usual PAW data, as the ground state did."}, "notes": ["The gradients are for atoms at rest. Vzz is the tensor's principal value of largest size. A coupling is the size of eQVzz/h, for the isotope's tabulated quadrupole moment Q (Stone, IAEA, INDC(NDS)-0833, 2021). A site's number counts its element's sites in the structure's order.", "Spin–orbit coupling is left out, which can move the gradients at and beside Pt. In our tests it moved some heavy elements' by next to nothing, and Bi's in Bi₂Se₃ by over half.", "We haven't compared a gradient at Pt with measurement, so the known error doesn't cover it.", "The gradients are those of the magnetic state, whose order, uneven filling of the orbitals or slight distortion can give a site a gradient or an asymmetry that the structure's symmetry forbids. Where it makes a site's atoms differ, the largest is given. An NQR line leaves out the hyperfine field of that order, which would split it.", "The remaining notes are on the crystal's structure and ground state.", "r²SCAN can give a metal moments that are too large, or that the real one lacks, and can choose the wrong order."], "caution": "Some of these results are doubtful; see the notes after them.", "values": {"sites": {"La1": {"Vzz_1e21_V_per_m2": 3.96, "asymmetry": 0.01, "isotope": "139La", "quadrupole_coupling_size_MHz": 19.7, "highest_NQR_line_MHz": 4.22}, "La2": {"Vzz_1e21_V_per_m2": 4.5, "asymmetry": 0.6, "isotope": "139La", "quadrupole_coupling_size_MHz": 22.4, "highest_NQR_line_MHz": 4.62}, "Pt": {"Vzz_1e21_V_per_m2": -6.48, "asymmetry": 0.0, "Vzz_axis": "along c"}, "Ag": {"Vzz_1e21_V_per_m2": -6.79, "asymmetry": 0.0}}}, "structure": {"cell": {"a": 5.368, "c": 17.786}, "sites": [["La", "4e", 0, 0, 0.2518], ["La", "8g", 0, 0.5, 0.0997], ["Pt", "2a", 0, 0, 0], ["Ag", "2b", 0, 0, 0.5]], "relaxed_in": "r²SCAN", "starting_structure": "a calculated one from the Alexandria database"}, "ground_state": {"method": "r²SCAN", "program": "dft", "energy_above_hull_meV_per_atom": null, "magnetic_order": "antiferromagnetic"}, "notes_on_the_results": {"notes": ["By Löwdin's projections in the DFT code, Pt's d orbitals hold 9.00 electrons, and dxy + dx²−y² − (dxz + dyz)/2 − dz² is 0.00, with z along the axis of Vzz. These counts move charge from anions to cations, so they compare only between sites with like neighbours, and to about 0.03 electron. A positive imbalance makes Vzz more positive, but uneven p orbitals, which aren't counted, often outweigh it.", "The gradient at Pt is what is left of large parts that cancel.", "At La1, La2 and Ag, a coarser mesh of k-points may change the gradient by up to a quarter, or by 0.04 × 10²¹ V/m² where it is small.", "The remaining notes are on the crystal's structure and ground state.", "The crystal's relaxation began in space group C2/m with 8 atoms in the primitive cell, and ended within 0.03 Å of the higher symmetry of space group I4/mmm.", "We don't give the energy above the hull, which is in doubt."]}, "run_times": {"this_property": ["r²SCAN single point with electric field gradients (16 atoms, 392 k-points, spin-polarised): 3.5 min on 16 vCPUs (Intel Xeon).", "r²SCAN single point with electric field gradients on a coarser k-mesh as a check (16 atoms, 192 k-points, spin-polarised): 78 s on 16 vCPUs (Intel Xeon).", "r²SCAN single point, 2 runs (16 atoms, 192 k-points, spin-polarised): 3.7 to 13 min each on 16 vCPUs (Intel Xeon).", "Together these used 5.8 vCPU-hours."]}}